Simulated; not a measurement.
{"formula": "CsBO2", "space_group": "R-3c", "property": "Seebeck coefficient against doping and temperature", "of": {"carriers": "electrons"}, "method": {"name": "Boltzmann equation at a constant relaxation time, on HSE06's bands with spin–orbit coupling, as our own script fitted them to its levels and r²SCAN's", "program": "The DFT code and BoltzTraP2 26.3.1", "known_error": "In our only tests with gaps over 1 eV in r²SCAN, on three oxides and TiCoSb, whose gaps reach 2.2 eV, it fell short of all 14 measured coefficients, typically by a third."}, "notes": ["BoltzTraP2 interpolated the bands from 55 k-points that symmetry leaves distinct, and misses further points near the edges by about 1 meV.", "Each mass is that of one parabolic band with as many electrons and the same conductivity or Seebeck coefficient.", "The values without an axis are for grains of all orientations side by side.", "While one sign of carrier conducts, the coefficient depends on how the relaxation time changes with energy, and not on its length. The second set of values has scattering in proportion to the density of states, which in doped crystals missed measurements by more, nearly always falling short, and sometimes had the wrong sign.", "The highest power factor is sought among the dopings of 10¹⁷ to 10²¹ per cm³ that give the coefficient the carriers' own sign, and leave the Fermi level within 0.5 eV of the gap.", "Doping only moves the Fermi level in the static crystal's bands, which is crude at 10²¹ per cm³. Phonon drag and polarons are left out, and whether the crystal can be so doped or so heated isn't calculated.", "The remaining notes are on the crystal's structure and ground state.", "The gap in r²SCAN is typically 20 to 30% too narrow, by our tests."], "caution": "Some of these results are doubtful; see the notes after them.", "values": {"net_doping_per_cm3": [1e+18, 1e+19, 1e+20, 1e+21], "seebeck_coefficient_microvolt_per_K": {"300 K": [-409, -218, -71, null], "600 K": [-499, -303, -128, null], "900 K": [-552, -355, -171, null]}, "seebeck_coefficient_with_scattering_by_density_of_states_microvolt_per_K": {"300 K": [-360, -174, -46, null], "600 K": [-450, -256, -90, null], "900 K": [-501, -305, -125, null]}, "seebeck_coefficient_by_axis_microvolt_per_K": {"a": {"300 K": [-408, -217, -70, null], "600 K": [-498, -302, -127, null], "900 K": [-551, -354, -168, null]}, "c": {"300 K": [-409, -218, -72, null], "600 K": [-500, -305, -129, null], "900 K": [-555, -358, -173, null]}}, "conductivity_over_relaxation_time_1e18_per_ohm_m_s": {"300 K": [0.054, 0.54, 5.2, null], "600 K": [0.053, 0.52, 5.1, null], "900 K": [0.051, 0.51, 4.9, null]}, "conductivity_over_relaxation_time_by_axis_1e18_per_ohm_m_s": {"a": {"300 K": [0.048, 0.48, 4.6, null], "600 K": [0.047, 0.47, 4.5, null], "900 K": [0.045, 0.45, 4.3, null]}, "c": {"300 K": [0.065, 0.65, 6.3, null], "600 K": [0.064, 0.64, 6.2, null], "900 K": [0.063, 0.62, 6.1, null]}}, "fermi_level_above_the_conduction_band_bottom_eV": {"300 K": [-0.06, 0.01, 0.14, null], "600 K": [-0.17, -0.04, 0.13, null], "900 K": [-0.31, -0.12, 0.1, null]}, "conductivity_mass_in_electron_masses": {"300 K": [0.52, 0.52, 0.54, null], "600 K": [0.54, 0.54, 0.56, null], "900 K": [0.55, 0.56, 0.57, null]}, "seebeck_mass_in_electron_masses": {"300 K": [0.52, 0.52, 0.53, null], "600 K": [0.52, 0.52, 0.53, null], "900 K": [0.53, 0.53, 0.53, null]}, "highest_power_factor_over_relaxation_time_1e10_W_per_m_K2_s": {"300 K": 3.0, "600 K": 8.3, "900 K": 15}, "doping_at_that_power_factor_per_cm3": {"300 K": 3e+19, "600 K": 9e+19, "900 K": 2e+20}, "seebeck_coefficient_at_that_power_factor_microvolt_per_K": {"300 K": -129, "600 K": -135, "900 K": -139}, "gap_of_these_bands_eV": 5.5}, "structure": {"cell": {"a": 13.704, "c": 8.364}, "sites": [["Cs", "18e", 0.4407, 0, 0.25], ["B", "18e", 0.1056, 0, 0.25], ["O", "18e", 0.2017, 0, 0.25], ["O", "18e", 0.8992, 0, 0.25]], "relaxed_in": "r²SCAN", "starting_structure": "a measured one from the Crystallography Open Database"}, "ground_state": {"method": "r²SCAN", "program": "dft", "energy_above_hull_meV_per_atom": 0, "magnetic_order": "none"}, "notes_on_the_results": {"notes": ["The bands are r²SCAN's, corrected by a fit to HSE06's own levels at 34 k-points. Near the edges the fit misses a point that is left out of it by about 3 meV, on average.", "The bands have a gap of 5.50 eV, against a gap of 4.39 eV in r²SCAN with spin–orbit coupling.", "Within 0.3 eV of their bottom, the conduction bands have minima at Γ (one valley).", "A null Seebeck coefficient at one doping is where the Fermi level would lie over 0.5 eV beyond the gap, which wasn't calculated."]}, "run_times": {"this_property": ["r²SCAN+SOC single point with band energies, 4 runs (24 atoms, 3×3×3 k-mesh): from 14 s (bands at 4 k-points) to 38 s (bands at 50 k-points) on 16 vCPUs (AMD EPYC), summing to 89 s.", "Gaussian-process model of a hybrid's correction to the bands, 3 runs: 1 to 2 s each on 4 vCPUs (Intel Xeon), summing to 4 s.", "HSE06+SOC single point with band energies, 2 runs (24 atoms, 2×2×2 k-mesh, light settings): 75 s (bands at 12 k-points) and 2.7 min (bands at 18 k-points) on 32 vCPUs (AMD EPYC).", "BoltzTraP2, band interpolation and Boltzmann transport (24 atoms, 13 bands, 55 irreducible k-points): 7 s on 4 vCPUs (Intel Xeon).", "BoltzTraP2, band interpolation and search for valleys (24 atoms, 13 bands, 55 irreducible k-points): 2 s on 4 vCPUs (Intel Xeon).", "Together these used 2.5 vCPU-hours."]}}